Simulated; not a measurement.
{"formula": "FeRu4Ga3", "space_group": "P4/mmm", "property": "Bader charges", "method": {"name": "r²SCAN, with Bader's analysis of the density", "program": "our DFT code", "known_error": "In our tests on over 100 crystals, our DFT code's and VASP's mean charges of an element differed by 0.01 e in the median, and by about 0.3 e at most, in perchlorates, where our DFT code's match a calculation with all the electrons."}, "notes": ["A Bader charge is not an oxidation state: in a salt it's usually smaller, and in an alloy it also counts how the atoms share the space.", "Our own script averages the atoms' charges, and gives any maximum of the density on a bond between two like atoms of a non-metal or metalloid to those atoms.", "Electrons between the atoms, as in an electride, count as an atom's unless the density has a maximum there.", "The remaining notes are on the crystal's structure and ground state.", "r²SCAN puts the magnetic metals Cr, Fe and Co too low in energy beside many of their compounds, so one that has been made can seem unstable, most of all where that element is among its competing phases.", "r²SCAN can give a metal moments that are too large, or that the real one lacks, and can choose the wrong order."], "structure": {"cell": {"a": 2.988, "c": 11.952}, "sites": [["Fe", "1a", 0, 0, 0], ["Ru", "2h", 0.5, 0.5, 0.122], ["Ru", "2h", 0.5, 0.5, 0.3739], ["Ga", "1b", 0, 0, 0.5], ["Ga", "2g", 0, 0, 0.2495]], "relaxed_in": "r²SCAN", "starting_structure": "a calculated one from the Alexandria database"}, "values": {"mean_charges_e": {"Fe": 0.59, "Ru": -0.55, "Ga": 0.54}, "mean_basin_volumes_Å3": {"Fe": 10.0, "Ru": 16.1, "Ga": 10.8}}, "ground_state": {"method": "r²SCAN", "program": "our DFT code", "energy_above_hull_meV_per_atom": 27, "magnetic_order": "antiferromagnetic"}, "notes_on_the_results": {"notes": ["The remaining notes are on the crystal's structure and ground state.", "The crystal lies 27 meV per atom above another structure of this formula, one built by analogy with a form of MnRu₄Ga₃, in space group I4/mmm."]}, "run_times": {"this_property": ["Our DFT code, r²SCAN single point with Bader charges (32 atoms, 216 k-points, spin-polarised): 2.6 min on 16 vCPUs (Intel Xeon)."]}}